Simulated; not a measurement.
{"formula": "LiTl2InCl6", "space_group": "Fm-3m", "property": "spin–orbit splittings at the band edges", "method": {"name": "r²SCAN with spin–orbit coupling", "program": "dft", "known_error": "In our tests on 11 semiconductors with no atom heavier than tellurium, r²SCAN's split-off energies were typically 5% under the measured ones (in Carrier and Wei, arXiv:cond-mat/0403409), while its gaps are usually too narrow, and its spin splittings have had only one test against measurement (Sakano et al., arXiv:1205.3005)."}, "notes": ["The bands, and so the gap, were made self-consistent with spin–orbit coupling, with no atom moved.", "The crystal has an inversion, which with time reversal keeps every level twofold, so no band's spins are split.", "The remaining notes are on the crystal's structure and ground state.", "Without spin–orbit coupling, the gap in r²SCAN+rVV10 of a halide of Tl or Pb is typically about 10% too narrow."], "structure": {"cell": {"a": 9.985}, "sites": [["Li", "4a", 0, 0, 0], ["Tl", "8c", 0.25, 0.25, 0.25], ["In", "4b", 0.5, 0.5, 0.5], ["Cl", "24e", 0.2496, 0, 0]], "relaxed_in": "r²SCAN+rVV10", "starting_structure": "a calculated one from the Materials Project"}, "values": {"r²SCAN_gap_without_the_coupling_eV": 3.66, "r²SCAN_gap_with_the_coupling_eV": 3.65, "valence_top_at": "Γ", "conduction_bottom_at": "Γ", "valence_spin_splitting_meV": 0, "valence_spin_splitting_coefficient_α_eV_Å": 0, "conduction_spin_splitting_meV": 0, "conduction_spin_splitting_coefficient_α_eV_Å": 0}, "ground_state": {"method": "r²SCAN+rVV10", "program": "dft", "energy_above_hull_meV_per_atom": 6, "magnetic_order": "none"}, "notes_on_the_results": {"notes": ["Without the coupling, neither edge is a threefold level that lies clear of the other bands, so no split-off energy is given.", "The remaining notes are on the crystal's structure and ground state.", "Another structure of this formula, one from Alexandria in space group P2_1/c, lies 6 meV per atom below the crystal."]}, "run_times": {"this_property": ["r²SCAN single point, 2 runs (10 atoms): 4 s (4×4×4 k-mesh) and 5 s (6×6×6 k-mesh) on 4 vCPUs (AMD EPYC).", "r²SCAN single point with band energies, 2 runs (10 atoms, 4×4×4 k-mesh): 4 s (bands at 6 k-points) and 5 s (bands at 20 k-points) on 4 vCPUs (AMD EPYC).", "r²SCAN+SOC single point with band energies (10 atoms, 4×4×4 k-mesh, with a search for the band edges over many further k-points): 5 s on 16 vCPUs (Intel Xeon).", "Together these used 2.5 vCPU-minutes."]}}